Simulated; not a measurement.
{"formula": "C2H6N4NaO4P", "space_group": "C2/c", "property": "large polarons", "method": {"name": "r²SCAN+rVV10, by Fröhlich's model and Feynman's solution of it, from the band masses, the Born charges and the vibrations at Γ, with the response to a field in r²SCAN", "program": "dft", "known_error": "In our tests on six simple semiconductors and halides, the electrons' coupling lay within 20% of the value that follows from measurements in five (listed by Devreese, arXiv:cond-mat/0004497) and was half of it in CuCl (whose measured phonon we took from memory), and holes, edges of d or f bands and compounds of Pb, Bi or Po weren't tested."}, "notes": ["Masses are in electron masses, at the polar phonons' energy from each band edge, and α is the Fröhlich coupling. The model leaves out short-range forces, which can trap a carrier whatever its α.", "Here k is in the reciprocal vectors of the cell that is given.", "The remaining notes are on the crystal's structure and ground state.", "The gap in r²SCAN+rVV10 is typically 20 to 30% too narrow, by our tests."], "caution": "Some of these results are doubtful; see the notes after them.", "values": {"electron_frohlich_coupling": null, "electron_polaron_binding_meV": null, "electron_polaron_mass_m_e": null, "hole_frohlich_coupling": null, "hole_polaron_binding_meV": null, "hole_polaron_mass_m_e": null, "mean_longitudinal_polar_phonon_meV": null}, "structure": {"cell": {"a": 8.87, "b": 11.625, "c": 6.766, "beta": 103.74}, "sites": [["Na", "4a", 0, 0, 0], ["C", "8f", 0.2068, 0.403, 0.1336], ["P", "4e", 0, 0.2545, 0.25], ["O", "8f", 0.0204, 0.1937, 0.4485], ["O", "8f", 0.1949, 0.0183, 0.816], ["N", "8f", 0.1457, 0.3758, 0.9388], ["N", "8f", 0.1562, 0.3427, 0.2796], ["H", "8f", 0.0852, 0.3012, 0.9098], ["H", "8f", 0.1931, 0.4138, 0.8329], ["H", "8f", 0.2187, 0.3598, 0.4227]], "relaxed_in": "r²SCAN+rVV10", "starting_structure": "a calculated one from the Materials Project"}, "ground_state": {"method": "r²SCAN+rVV10", "program": "dft", "energy_above_hull_meV_per_atom": 38, "magnetic_order": "none"}, "notes_on_the_results": {"notes": ["A polar vibration is so soft that the coupling depends on small errors in the forces. The lowest polar one lies at 40 cm⁻¹, and its kinetic energy is 47% O, 33% N and 12% H. Adding (2.5 meV)² to the square of each vibration's energy changes the coupling by more than our limit of 8%.", "ε∞ is 2.49 and ε₀ is too large to be sure of, and 1/ε∞ − 1/ε₀, as a mean over directions, is 0.228. The longitudinal polar modes that screen most lie between 6 and 185 meV. One mean stands for them only roughly. Of all this, only ε∞ counts as a value.", "Electrons, at the zone-boundary point k = (0, 1, 0): the conductivity mass is 2.0, and α uses ⟨√m⟩² = 2.2. Summed over the polar modes, α is 7.15, and with a mean phonon of 43 meV the length √(ħ/2mω) is 6.3 Å. The polaron is bound by 358 meV, and its mass is 95. With the band's anisotropy, the coupling is taken to add to the polaron's mass as α = 8.61 would in a round band. By direction and band, the masses run from about 1.1 to 6.4 or more, so one mass stands for them only roughly. The polaron's binding and mass are unsure, since so strongly coupled a carrier may well trap itself and hop, which a large polaron's model doesn't describe. None of these numbers for the electrons counts as a value, since they rest on that soft vibration.", "Holes, at the zone-boundary point k = (0, 1, 0): the conductivity mass is 6.5, and α uses ⟨√m⟩² = 8.9. Summed over the polar modes, α is 15.93, and with a mean phonon of 40 meV the length √(ħ/2mω) is 3.3 Å. The polaron is bound by 1200 meV, and its mass is 20000. With the band's anisotropy, the coupling is taken to add to the polaron's mass as α = 20.36 would in a round band. By direction and band, the masses run from about 2.9 to 31 or more, so one mass stands for them only roughly. The polaron's binding and mass are unsure, since so strongly coupled a carrier may well trap itself and hop, which a large polaron's model doesn't describe. None of these numbers for the holes counts as a value, since they rest on that soft vibration.", "The lowest vibration at Γ, at 37 cm⁻¹, is too near zero to tell whether the crystal would distort."]}, "run_times": {"this_property": ["r²SCAN+rVV10 finite-difference Γ-point phonons with their ground state (36 atoms, 30 k-points): 3.6 min on 16 vCPUs (AMD EPYC).", "r²SCAN DFPT permittivity and Born charges with their ground state (36 atoms, 30 k-points, further k-points of its own for the field's response): 18 s on 16 vCPUs (AMD EPYC).", "r²SCAN+rVV10 single point with band energies, 2 runs (36 atoms, 30 k-points): 7 s (bands at 15 k-points) and 14 s (bands at 105 k-points) on 16 vCPUs (AMD EPYC).", "Together these used 68 vCPU-minutes."]}}